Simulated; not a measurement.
{"formula": "Y3RhPt2GaSn2", "space_group": "Amm2", "property": "electric field gradients and quadrupole couplings", "method": {"name": "r²SCAN", "program": "dft", "known_error": "These runs use's own PAW data, which differ from the ground state's."}, "notes": ["The gradients are for atoms at rest. Vzz is the tensor's principal value of largest size. A coupling is the size of eQVzz/h, for the isotope's tabulated quadrupole moment Q (Stone, IAEA, INDC(NDS)-0833, 2021). A site's number counts its element's sites in the structure's order.", "Spin–orbit coupling is left out, which can move the gradients at and beside Pt and Sn. In our tests it moved some heavy elements' by next to nothing, and Bi's in Bi₂Se₃ by over half.", "At Y1, Y2, Rh, Ga and Sn, a coarser mesh of k-points may change the gradient by up to a quarter, or by 0.04 × 10²¹ V/m² where it is small.", "We haven't compared a gradient at Pt with measurement, so the known error doesn't cover it."], "structure": {"cell": {"a": 3.785, "b": 13.104, "c": 7.509}, "sites": [["Y", "2a", 0, 0, 0], ["Y", "4d", 0, 0.1981, 0.3738], ["Rh", "2a", 0, 0, 0.5691], ["Pt", "4e", 0.5, 0.1653, 0.0825], ["Ga", "2b", 0.5, 0, 0.3221], ["Sn", "4e", 0.5, 0.1273, 0.7078]], "relaxed_in": "r²SCAN", "starting_structure": "a calculated one from the Open Quantum Materials Database"}, "values": {"sites": {"Y1": {"Vzz_1e21_V_per_m2": 4.26, "asymmetry": 0.37}, "Y2": {"Vzz_1e21_V_per_m2": 2.21, "asymmetry": 0.01}, "Rh": {"Vzz_1e21_V_per_m2": 8.52, "asymmetry": 0.43}, "Pt": {"Vzz_1e21_V_per_m2": 43.7, "asymmetry": 0.14, "Vzz_axis": "along a"}, "Ga": {"Vzz_1e21_V_per_m2": 1.01, "asymmetry": 0.14, "isotope": "69Ga", "quadrupole_coupling_size_MHz": 4.2, "highest_NQR_line_MHz": 2.11}, "Sn": {"Vzz_1e21_V_per_m2": -4.92, "asymmetry": 0.04}}}, "ground_state": {"method": "r²SCAN", "program": "dft", "energy_above_hull_meV_per_atom": 10, "magnetic_order": "none"}, "notes_on_the_results": {"notes": ["By Löwdin's projections in the DFT code, Pt's d orbitals hold 9.03 electrons, and dxy + dx²−y² − (dxz + dyz)/2 − dz² is −0.01, with z along the axis of Vzz. These counts move charge from anions to cations, so they compare only between sites with like neighbours, and to about 0.03 electron. A positive imbalance makes Vzz more positive, but uneven p orbitals, which aren't counted, often outweigh it.", "The gradient at Pt is what is left of large parts that cancel."]}, "run_times": {"this_property": ["r²SCAN single point with electric field gradients (9 atoms, 2,112 k-points): 4.9 min on 4 vCPUs (Intel Xeon).", "r²SCAN single point with electric field gradients on a coarser k-mesh as a check (9 atoms, 1,120 k-points): 2.5 min on 4 vCPUs (Intel Xeon).", "r²SCAN single point (9 atoms, 480 k-points): 44 s on 4 vCPUs (AMD EPYC).", "Together these used 32 vCPU-minutes."]}}